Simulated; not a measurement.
{"formula": "BaNi6P2", "space_group": "P4/mmm", "property": "plasma frequency and Fermi velocity", "method": {"name": "r²SCAN", "program": "The DFT code and BoltzTraP2 26.3.1", "known_error": "In our tests on 28 metals, its plasma frequencies missed the measured ones by 13% in the median and were mostly too high, most of all in the magnets Fe and FeSn, at 1.7 and 2.6 times the measured."}, "notes": ["BoltzTraP2 interpolated the bands from 360 irreducible k-points. The sums over the Fermi surface are at 300 K, without spin–orbit coupling. The plasma frequency is Drude's, unscreened. All electrons are taken to have one mean free path λ, which isn't calculated. Correlations that make electrons heavier are left out.", "These are the figures of the magnetic order that is given, and can change much with that order.", "The remaining notes are on the crystal's structure and ground state.", "r²SCAN can give a metal moments that are too large, or that the real one lacks, and can choose the wrong order."], "caution": "The crystal's structure or ground state is in some doubt; see the notes after the results.", "values": {"plasma_frequency_eV": 3.08, "rms_fermi_velocity_1e5_m_per_s": 2.46, "resistivity_times_mean_free_path_1e-16_ohm_m2": 15.6, "lowest_plasma_frequency_eV": 2.14, "highest_plasma_frequency_eV": 3.46, "resistivity_times_mean_free_path_along_best_axis_1e-16_ohm_m2": 11.9, "resistivity_times_mean_free_path_along_worst_axis_1e-16_ohm_m2": 42.4, "spin_polarisation_of_current_percent": 54}, "structure": {"cell": {"a": 3.867, "c": 8.927}, "sites": [["Ba", "1a", 0, 0, 0], ["Ni", "1b", 0, 0, 0.5], ["Ni", "1d", 0.5, 0.5, 0.5], ["Ni", "4i", 0, 0.5, 0.3336], ["P", "2h", 0.5, 0.5, 0.2201]], "relaxed_in": "r²SCAN", "starting_structure": "a calculated one from the Alexandria database"}, "ground_state": {"method": "r²SCAN", "program": "dft", "energy_above_hull_meV_per_atom": 91, "magnetic_order": "ferromagnetic", "kind_of_order_is_decided_in_this_method": false}, "notes_on_the_results": {"notes": ["The plasma frequency is 3.46 eV in the ab plane and 2.14 along c, with a root mean square of 3.08.", "The resistivity times λ is 11.9 × 10⁻¹⁶ Ω m² in the ab plane and 42.4 along c, with a harmonic mean of 15.6.", "The mean plasma frequency is 2.71 eV for the majority spin and 1.48 eV for the minority spin, which add in squares. In these sums the two spins have 0.31 and 0.57 states per eV and atom, with root-mean-square velocities of 3.64 and 1.47 × 10⁵ m/s. With one relaxation time, the current's spin polarisation is 54%, in favour of the majority spin.", "The remaining notes are on the crystal's structure and ground state.", "The magnetic order is undecided, since the lowest states are too close to rank with confidence."]}, "run_times": {"this_property": ["r²SCAN single point with band energies, 5 runs (9 atoms, 648 k-points, spin-polarised): from 23 s (bands at 72 k-points) to 32 s (bands at 320 k-points) on 16 vCPUs (AMD EPYC), summing to 2.2 min.", "BoltzTraP2, band interpolation and Boltzmann transport, 3 runs (9 atoms, 20 bands): from 9 s (147 irreducible k-points) to 10 s (72 irreducible k-points) on 4 vCPUs (AMD EPYC), summing to 28 s.", "Together these used 38 vCPU-minutes."]}}